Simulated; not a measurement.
{"formula": "Y2BiPaO8", "space_group": "P2/m", "property": "relaxed structure and formation energy", "method": {"name": "r²SCAN", "program": "dft", "known_error": "On compounds of Pa to Cm in our tests, with or without rVV10, it missed over 50 measured formation enthalpies by 0.07 to 0.08 eV per atom and 147 volumes by 2.2% on average. Its competing phases and elements may have used any of our builds. Put on one zero, their energies agreed within 0.13 meV per atom in nine of ten, but about one magnetic run in fifty ended in another state."}, "notes": ["A learned potential took the relaxation's first steps, and DFT finished it. No distortion of lower symmetry was looked for, except any that an order of spins or orbitals brings, so the crystal may be unstable against one.", "The values with spin–orbit coupling rest on a further run, with no atom moved. All the others leave it out. With Pa to Cm we haven't tested the coupling's effect on the formation energy against measurement, and it can differ much between functionals and between programs.", "The hull is built from a list of measured and predicted phases of these elements, in the same method. Most of those were relaxed by a learned potential and then loosely by DFT, which in a few left the potential's cell as it was.", "In our tests the cohesive energies of 22 transition metals missed by 0.4 eV per atom on average, and a compound carries its elements' errors in proportion.", "In our tests the cohesive energies of Th to Cm missed by up to 1 eV per atom.", "Without spin–orbit coupling, which lowers free atoms of Tl, Pb, Bi and Po, the cohesive energy is too high.", "A label such as O1 counts that element's sites, in the structure's order.", "Our list of phases has no other structure of this formula, so none was compared.", "Few compounds of Pa have been made, so a missing competing phase is likelier than usual.", "Protactinium has no stable isotope, so this crystal is radioactive.", "Where empty 5f levels set the gap, that in r²SCAN can be far narrower than a hybrid functional's, and we haven't tested it against measurement."], "values": {"formation_energy_eV_per_atom": -3.036, "energy_above_hull_meV_per_atom": 77, "cohesive_energy_eV_per_atom": 6.34, "band_gap_eV": 0.84, "gap_is_direct": false, "least_direct_gap_eV": 1.23, "density_g_per_cm3": 7.96, "volume_Å3_per_atom": 12.97, "magnetic_order": "none", "formation_energy_with_spin_orbit_eV_per_atom": -3.005, "band_gap_with_spin_orbit_eV": 0.88, "least_direct_gap_with_spin_orbit_eV": 1.24, "dimensions_of_bonding": 3, "is_polar": false, "nearest_neighbours_Å": {"Bi–O": 2.07, "Pa–O": 2.17, "Y–O": 2.24}, "neighbours": {"Y": "8 O at 2.24 to 2.45 Å [YO₈ cube]", "Bi": "8 O (2 at 2.07, 4 at 2.27 and 2 at 2.69 Å)", "Pa": "8 O (2 at 2.17, 4 at 2.27 and 2 at 2.48 Å) [PaO₈ cube]", "O1": "2 Pa at 2.27 Å and 2 Y at 2.36 and 2.42 Å", "O2": "2 Bi at 2.27 Å and 2 Y at 2.39 and 2.45 Å", "O3": "1 Bi at 2.07 Å, 2 Y at 2.39 Å and 1 Pa at 2.48 Å", "O4": "1 Pa at 2.17 Å, 2 Y at 2.24 Å and 1 Bi at 2.69 Å"}, "shortest_distances_of_other_pairs_Å": {"Y–Bi": 3.69, "Y–Pa": 3.7, "Y–Y": 3.71, "Bi–Bi": 3.71, "Pa–Pa": 3.71, "Bi–Pa": 3.91}, "lowest_mixture_of_other_formulas": [{"formula": "YBiO4", "space_group": "P2/c", "share_of_atoms": 0.5, "formation_energy_eV_per_atom": -2.207, "structure_is_by_analogy": true}, {"formula": "YPaO4", "space_group": "I4_1/amd", "share_of_atoms": 0.5, "formation_energy_eV_per_atom": -4.019, "structure_is_from": "the Materials Project"}], "energy_above_that_mixture_meV_per_atom": 77}, "structure": {"cell": {"a": 5.384, "b": 3.708, "c": 7.822, "beta": 94.84}, "sites": [["Y", "2m", 0.497, 0, 0.2517], ["Bi", "1b", 0, 0.5, 0], ["Pa", "1f", 0, 0.5, 0.5], ["O", "2m", 0.2399, 0, 0.4814], ["O", "2m", 0.238, 0, 0.9786], ["O", "2n", 0.216, 0.5, 0.2321], ["O", "2n", 0.2677, 0.5, 0.7244]], "relaxed_in": "r²SCAN", "before_relaxation": {"source": "a calculated one from the Alexandria database", "space_group": "P2/m", "cell": {"a": 5.43, "b": 3.746, "c": 7.89, "beta": 94.54}, "sites": [["Y", "2m", 0.4983, 0, 0.2532], ["Bi", "1b", 0, 0.5, 0], ["Pa", "1f", 0, 0.5, 0.5], ["O", "2m", 0.2389, 0, 0.4827], ["O", "2m", 0.2412, 0, 0.9804], ["O", "2n", 0.2213, 0.5, 0.2355], ["O", "2n", 0.2634, 0.5, 0.7244]]}}, "notes_on_the_results": {"notes": ["Through its 8 O, Y shares edges with 4 Y, 4 Bi and 4 Pa. Through its 8 O, Bi shares edges with 8 Y, 2 Bi and 2 Pa. Through its 8 O, Pa shares edges with 8 Y, 2 Bi and 2 Pa.", "The formation energy is relative to hcp Y (ferromagnetic in r²SCAN, unlike the real metal; the moments lower that metal by about 40 meV per Y atom), rhombohedral Bi, tetragonal Pa and O₂ molecules.", "No moments survive from a start with parallel spins.", "The band gap is indirect, from the zone-boundary point k = (0, 0.5, 0) to Γ. The least direct gap lies at a point near k = (0.02, 0, −0.15). Here k is in the reciprocal axes of the conventional cell.", "Spin–orbit coupling changes the gap by at most a third, and on average narrows the direct gaps by under a third of the least one, so the bands are taken not to be inverted by it."]}, "run_times": {"relaxation_and_ground_state": ["The learned potential PET-MAD, first guess at the structure, which DFT may not use (12 atoms): 14 s on 4 vCPUs (AMD EPYC).", "r²SCAN single point, 4 runs (12 atoms): from 8 s (80 k-points) to 21 s (252 k-points) on 4 vCPUs (Intel Xeon), summing to 64 s.", "r²SCAN relaxation (12 atoms, 120 k-points, 7 steps): 11 s on 16 vCPUs (Intel Xeon).", "r²SCAN single point with band energies (12 atoms, 144 k-points, bands at 227 k-points): 7 s on 16 vCPUs (Intel Xeon).", "r²SCAN single point with band energies, 2 runs (12 atoms, 144 k-points): 19 s (bands at 20 k-points) and 20 s (bands at 52 k-points) on 4 vCPUs (Intel Xeon).", "r²SCAN+SOC single point with band energies, 2 runs (12 atoms, 80 k-points): 12 s (bands at 15 k-points) and 19 s (with a search for the band edges over many further k-points) on 16 vCPUs (Intel Xeon).", "Together these used 21 vCPU-minutes."]}}